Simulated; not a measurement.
{"formula": "Mg2CoH5", "space_group": "P4/nmm", "property": "lattice thermal conductivity", "of": {"temperature_K": 600}, "method": {"name": "the phonons' Boltzmann equation with three-phonon, four-phonon and isotope scattering, and wave-like tunnelling between branches, on forces from r²SCAN", "program": "The DFT code, phono3py 4.13 and FourPhonon 1.3, with our own scripts for the force constants", "known_error": "In our tests near 300 K, some in PBEsol, crystals that were too anharmonic for this method or had imaginary modes came out at 0.3 to 4 times the measured value."}, "notes": ["The crystal is taken as perfectly ordered, and any mixing of its elements on one kind of site, as in a solid solution, would usually lower the conductivity, and greatly if their masses differ widely.", "An element's sites are numbered in the order in which the structure lists them.", "Wavevectors q are in the reciprocal axes of the conventional cell."], "caution": "Some of these results are doubtful; see the notes after them.", "values": {"conductivity_W_per_m_K": null}, "structure": {"origin_choice": 2, "cell": {"a": 4.415, "c": 6.542}, "sites": [["Mg", "2a", 0.75, 0.25, 0], ["Mg", "2b", 0.75, 0.25, 0.5], ["Co", "2c", 0.25, 0.25, 0.2422], ["H", "2c", 0.25, 0.25, 0.0062], ["H", "8j", 0.0092, 0.0092, 0.2704]], "relaxed_in": "r²SCAN", "starting_structure": "a calculated one from the Materials Project"}, "ground_state": {"method": "r²SCAN", "program": "dft", "energy_above_hull_meV_per_atom": 0, "magnetic_order": "none"}, "notes_on_the_results": {"notes": ["The conductivity isn't settled, since the calculation gives its phonons a mean width of 22.5% of their frequencies, counting none as over 100%, which is too wide for the method, whose limit is 8%. That width may be the method's error, since the crystal has stiff bonds, with phonons up to 2001 cm⁻¹, and where such bonds swing, as in a molecular ion, this method can overstate four-phonon scattering. Without four-phonon scattering, whose calculated rates are unsure once they are so high, the mean width would be 7.6%. The fitted force constants give no imaginary phonon.", "The solution itself came to 3.95 W/(m K), as a mean over directions. That and the figures below may be far off, and count as no values. In our tests, crystals that were too anharmonic mostly came out at 0.4 to 0.9 times their measured conductivities, but CuI at 4 times. The force constants were fitted to the forces in 68 randomly displaced supercells, with Born charges found by perturbation theory with r²SCAN.", "By direction, the solution came to 4.22 W/(m K) in the plane of a and b, and 3.40 along c.", "The heat capacity is 3.81 MJ/(m³ K). In displacements as large as classical thermal motion's, the cubic forces are 28% of the harmonic ones. The strongest bonds set that figure, which says little of a loosely held atom. Over all the modes, most of which carry little heat, the phonons' widths are on average 22.5% of their frequencies, and would be 7.6% without four-phonon scattering. Four-phonon collisions make 26% of the scattering of those that carry the heat.", "Half of the heat is carried by phonons below 106 cm⁻¹, and nine tenths below 205, in a spectrum that reaches 2001 and whose widest gap runs from 1093 to 1769. Half is carried by free paths of over 10 nm, in modes that hold 0.90% of the heat capacity. Half is carried by phonons that are faster than 4.1 km/s, and half by those that live longer than 2.2 ps. These medians follow whichever modes still carry the heat, so more scattering can raise them.", "By frequency, 9% of the heat is carried below 50 cm⁻¹, and from there, in steps of 25 cm⁻¹, the shares are 19, 21, 13, 16, 7, 5, 4 and 3%, with 4% above 250. By branch, counted from the lowest at each wavevector, the first 6 carry 15, 33, 27, 3, 7 and 2%, and the other 42 together 13%.", "These are the 8 modes with the largest shares of the heat on this mesh of 405 wavevectors, each with its number of equivalent wavevectors, its frequency, speed and lifetime, and their joint share: branch 3 at q = (1/9, 0, 0), ×4, 62 cm⁻¹, 7.1 km/s, 7.0 ps, 5.9%; branch 2 at q = (1/9, 0, 0), ×4, 39 cm⁻¹, 4.5 km/s, 16 ps, 5.7%; branch 3 at q = (1/9, 1/9, 0), ×4, 87 cm⁻¹, 7.0 km/s, 6.5 ps, 4.7%; branch 2 at q = (1/9, 0, 1/5), ×8, 61 cm⁻¹, 4.5 km/s, 6.2 ps, 4.2%; branch 2 at q = (1/9, 1/9, 1/5), ×8, 72 cm⁻¹, 4.4 km/s, 6.1 ps, 3.4%; branch 3 at q = (1/9, 0, 1/5), ×8, 92 cm⁻¹, 6.5 km/s, 2.2 ps, 3.1%; branch 3 at q = (0, 0, 1/5), ×2, 75 cm⁻¹, 7.1 km/s, 4.8 ps, 2.7%; branch 3 at q = (2/9, 1/9, 0), ×8, 131 cm⁻¹, 5.8 km/s, 2.6 ps, 2.2%. The modes nearest Γ also stand for the longer waves that the mesh misses, so their shares, and those of the lowest frequencies, depend on the mesh. The four-phonon rates are sampled at random, so the lifetime and share of a mode that is scattered mostly that way can be far off.", "It would be 38% higher without four-phonon scattering, 1% higher with one isotope of each element, and the same by relaxation times, which treat every collision as resisting the flow. Tunnelling between modes gives 19% of it, or 0.75 W/(m K), which is left out of the shares of the heat above. Our own correction for the longest sound waves, which phono3py's mesh samples poorly, gives 12% of the conductivity. In grains of 100 nm, whose walls scatter every phonon, it is 3.45 W/(m K), or 87% as much. That includes 0.75 W/(m K) of tunnelling, which was calculated again with the walls' scattering added to the modes' widths. Of the heat in those grains, tunnelling aside, half is carried below 115 cm⁻¹ and nine tenths below 214, and the lowest three branches carry 71%. With tunnelling, the conductivity within such a grain is 3.66 W/(m K) along a, 3.66 along b and 3.03 along c. Tunnelling isn't calculated again for the mean values without four-phonon scattering and with one isotope of each element, but is held at 0.75 W/(m K).", "By the fitted force constants, the lowest optical mode at Γ is 154 cm⁻¹, moving the atoms mostly along c, with 100% of its kinetic energy on Mg (77% on Mg1 and 23% on Mg2); and the lowest mode of the waves that double the cell, at Z, is 95 cm⁻¹, moving the atoms mostly perpendicular to c, with 49% of its kinetic energy on Co and 47% on Mg (47% on Mg1). A mode can be low because its atoms are heavy, so these shares needn't show which atom is held most loosely.", "At 600 K its phonons are strongly damped. Heat then also shifts their frequencies, which is left out, and can change the value by a third or more. The widths and the four-phonon share may be too high, and the conductivity too low, since the crystal has stiff bonds, with phonons up to 2001 cm⁻¹, and where such bonds swing, as in a molecular ion, this method can overstate four-phonon scattering. Hydrogen's zero-point motion is large, and its effect on the force constants is left out. In our test, r²SCAN gave LiH 1.5 times its measured conductivity, and NaH 3 times a pressed pellet's.", "A separate calculation of its harmonic spectrum, by frozen waves, found no imaginary mode at its own wavevectors.", "The remaining notes are on the crystal's structure and ground state.", "In r²SCAN, a gap as narrow as this crystal's is often half the real one, or less."]}, "run_times": {"this_property": ["Drawing of randomly displaced supercells: 2 s on 4 vCPUs (AMD EPYC).", "r²SCAN single point, 72 runs: from 11 s (48 atoms, 48 k-points) to 53 s (80 atoms, 80 k-points) on 16 vCPUs, summing to 30 min.", "r²SCAN DFPT permittivity and Born charges with their ground state (16 atoms, 108 k-points, further k-points of its own for the field's response): 11 s on 16 vCPUs (AMD EPYC).", "phono3py and FourPhonon, phonon Boltzmann transport with three-phonon scattering and randomly sampled four-phonon processes, after a fit of force constants to given forces (16 atoms, 405 three-phonon q-points): 2.2 min on 16 vCPUs (AMD EPYC).", "Together these used 8.6 vCPU-hours."]}}